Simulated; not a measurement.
{"formula": "Sr3In2P4", "space_group": "Pnnm", "property": "point defect", "of": {"defect": "interstitial P"}, "method": {"name": "r²SCAN+rVV10 supercell at one k-point, searched from several starting structures in PBEsol, corrected for its size, and set against HSE06's band edges", "program": "VASP 6.6.1, with our DFT code for the band edges and the permittivity, and pydefect 0.10.1 for the correction"}, "notes": ["Charges from +1 to −3 were calculated, in a supercell of 72 atoms whose images lie 11.0 Å apart. There, at one mean-value k-point, away from Γ, VASP relaxed 16 defect structures with PBEsol, and then, with r²SCAN+rVV10, the best at each charge that the defect held. A relaxation stops, often at its first step in the second functional, once it is predicted to gain under 4 meV more in the first or 8 meV in the second, and that gain is counted. One that runs out of steps may have up to 50 meV left. The size correction (after Kumagai and Oba) uses a static permittivity of 14.8 to 17.5 by axis.", "Each charge's spin was chosen at a k-point that splits degenerate levels, and in PBEsol unless another came close there, so a higher one may be the true one. Only its likeliest places were calculated, so a lower one may have been missed. Only the nearest neighbours are listed, so longer bonds may be left out."], "caution": "Some of these results are doubtful; see the notes after them.", "structure": {"cell": {"a": 6.849, "b": 16.289, "c": 4.297}, "sites": [["Sr", "2a", 0, 0, 0], ["Sr", "4g", 0.2883, 0.1985, 0], ["In", "4g", 0.1341, 0.4146, 0], ["P", "4g", 0.2388, 0.5676, 0], ["P", "4g", 0.2453, 0.8339, 0]], "relaxed_in": "r²SCAN+rVV10", "starting_structure": "a calculated one from the Materials Project"}, "values": {"host_band_gap_eV": 1.33, "stable_charges": [1, 0, -1], "transition_levels": [{"charges": "+1/0", "above_valence_band_eV": 0.51, "below_conduction_band_eV": 0.82}, {"charges": "0/-1", "above_valence_band_eV": 0.97, "below_conduction_band_eV": 0.36}], "formation_energy_with_fermi_level_at_valence_band_top_eV": {"+1": 1.04, "0": 1.55, "-1": 2.52}, "formation_energy_with_fermi_level_in_mid_gap_eV": 1.55, "growth_for_these_energies": {"favours_the_defect": "most", "chemical_potentials_from_elements_at_0_K_eV": {"P": -0.26}, "in_equilibrium_with": ["solid SrIn₂P₂ from the Materials Project", "solid SrP₃ from the Materials Project"]}, "opposite_growth": {"chemical_potentials_from_elements_at_0_K_eV": {"P": -0.87}, "in_equilibrium_with": ["solid SrIn₂P₂ from the Materials Project", "solid Sr₃InP₃ from the Materials Project"], "adds_to_formation_energy_eV": 0.61}, "unpaired_electrons": {"+1": 0, "0": 1, "-1": 0}, "capture_of_a_carrier": {"charge_before": 1, "captures": "electron", "zero_phonon_line_eV": 0.82, "relaxation_energy_eV": 0.42, "mean_phonon_energy_meV": 24, "huang_rhys_factor": 17.3, "classical_barrier_to_nonradiative_capture_eV": 0.09, "emission_peak_if_radiative_eV": 0.4, "emission_width_at_300_K_eV": 0.36}}, "ground_state": {"method": "r²SCAN+rVV10", "program": "our DFT code", "energy_above_hull_meV_per_atom": 0, "magnetic_order": "none"}, "notes_on_the_results": {"notes": ["Aligned by the mean electrostatic potential, HSE06's valence-band top lies 0.27 eV below r²SCAN+rVV10's, and its conduction-band bottom 0.09 eV above r²SCAN+rVV10's, whose gap is 0.97 eV with the supercell's settings. Unless it is said below, a deep level stays put while those edges move, so its depth changes by that edge's shift.", "At a charge of −1, it has 1 P at 2.11 Å, and one P atom has moved 0.7 Å away from it. At a charge of 0, with one unpaired electron and 58% of the atoms' spin on two P, it has 1 P at 2.12 Å. At a charge of +1, it has 1 P at 2.13 Å.", "From its element at 0 K, whatever else that would form, it costs 0.26 eV less.", "At a charge of +1 the defect can capture an electron from the conduction-band bottom, which frees 0.82 eV. The atoms then move, by 2.9 amu^½ Å in mass-weighted distance, and give 0.42 eV to phonons, so the emission peaks at 0.40 eV. Of that relaxation, 0.08 eV is the correction for the cell's size, mostly for the ions' polarisation beyond it. The motion and its forces are only those within the cell. By the forces that set off that motion, the phonons' mean energy is 24 meV, and so the Huang–Rhys factor is 17. That makes the band 0.24 eV wide at half its height in the cold, and 0.36 eV at 300 K. The two states' parabolas cross 0.09 eV up, which is the classical barrier to capture without light. Any error in HSE06's gap passes into these energies. Stiff modes rule the phonons' mean energy, so the Huang–Rhys factor is a lower bound. In our tests in GaN, this method's emission peaks were 0.15 to 0.9 eV too low.", "With the Fermi level at the valence-band top, the formation energy is 5.85 eV at a charge of −2 and 8.29 eV at −3. By these runs those charges are never stable, and in a larger cell the defect may not keep them.", "The remaining notes are on the crystal's structure and ground state.", "Learned potentials relaxed some other structures of this formula and put them higher, and DFT didn't calculate them, so one may still be lower.", "At its size, the gap in r²SCAN+rVV10 is typically 20 to 40% too narrow, by our tests, and can be under half the real one."], "on_the_method": {"known_error": "This sort of defect wasn't checked systematically, but donors' levels deeper than 0.1 eV were 0.4 eV from measured ones on average, and anion vacancies' 0.6 eV; formation energies were 0.5 eV off for Schottky and Frenkel pairs, nearly all in halides, and a like calculation of neutral oxygen vacancies was 0.8 eV off."}}, "run_times": {"this_property": ["Our DFT code, r²SCAN single point, 2 runs (18 atoms): 14 s (24 k-points) and 25 s (84 k-points) on 4 vCPUs (AMD EPYC).", "Our DFT code, r²SCAN single point with band energies (18 atoms, 24 k-points, bands at 44 k-points): 10 s on 16 vCPUs (AMD EPYC).", "Our DFT code, r²SCAN single point with band energies (18 atoms, 24 k-points, bands at 4 k-points): 10 s on 4 vCPUs (AMD EPYC).", "Our DFT code, HSE06 single point (18 atoms, 30 k-points): 86 s on 32 vCPUs (AMD EPYC).", "Our DFT code, r²SCAN single point with band energies (18 atoms, 64 k-points, bands at 4 k-points): 21 s on 4 vCPUs (AMD EPYC).", "Our DFT code, r²SCAN DFPT Γ-point phonons, permittivity and Born charges with their ground state (18 atoms, 48 k-points, 234-point k-mesh for the density and further k-points of its own for the field's response): 3.0 min on 16 vCPUs (AMD EPYC).", "pydefect, finite-size charge corrections, 24 runs: 2 to 4 s each on 4 vCPUs (AMD EPYC), summing to 63 s.", "Its runs, timed or not, include those on the perfect crystal, and any on an element, but not those behind its hull of competing phases."]}}